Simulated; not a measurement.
{"formula": "Na4MnCl6F", "space_group": "I-4m2", "property": "orbital make-up of the electronic states", "method": {"name": "r²SCAN+U+rVV10 (U = 1.7 eV on Mn), with Löwdin's projections of the states", "program": "our DFT code", "known_error": "In our tests on eleven compounds of Cr to Ni, VASP's U, which acts on other orbitals than our DFT code's, gave the d states 1 to 9 points more of the valence edge, in one made the lowest empty state another band's, and moved the d states' centre up by up to 0.4 eV and the anion's p down by up to 0.6 in the five where those were compared, while another choice of orbitals often changes a share by 10 to 60% of itself."}, "notes": ["Our DFT code projects the states on free atoms' orbitals, made orthogonal by Löwdin's method, and our own script averages over energy, so counts and shares are approximate.", "A shell's centre is the mean energy of the middle 80% of its filled states, over all its element's atoms, and its marks are the means around their 10% and 90% points. Its count includes its share of the bonds, so a formally empty shell has one too.", "What a shell has below the lowest energy that is counted, as in the 2s bands of N, O and F, is left out, so its count can be short.", "Energies are from the valence-band top, and states are counted down to −12 eV. A shell may have gaps between its marks, so its centre is a mean and needn't be a level. Weight in a distant band can pull a mark far out, and the centre too.", "The U lowers the filled states of the shell that it acts on and raises the empty ones, so these figures depend on its size.", "The shares of the highest filled and the lowest empty state are means over any states that are degenerate with them. Those within 0.3 eV can differ, since a flatter band nearby can outweigh that state.", "The rest of the states lies in shells that aren't named, such as most elements' outer s, or in no orbital, as between the atoms. Most metals' empty p shells aren't projected on, so their neighbours' counts and shares take in part of that weight.", "The remaining notes are on the crystal's structure and ground state.", "In our tests on five chlorides and bromides, the gap in r²SCAN with a U was up to 1.5 eV too narrow. We have tested no fluoride, whose gap may be several eV too narrow.", "r²SCAN+U+rVV10 can choose the wrong magnetic order, or give one to a crystal that really has none.", "With a U, an order of the d orbitals can distort a crystal far more than it really does."], "caution": "The crystal's structure or ground state is in some doubt; see the notes after the results.", "values": {"filled_shells": {"Mn 3d": {"electrons_per_atom": 5.0, "centre_eV": -3.76, "lower_mark_eV": -4.5, "upper_mark_eV": -1.4}, "Cl 3p": {"electrons_per_atom": 5.6, "centre_eV": -1.79, "lower_mark_eV": -3.6, "upper_mark_eV": -0.7}, "F 2p": {"electrons_per_atom": 5.8, "centre_eV": -2.47, "lower_mark_eV": -2.7, "upper_mark_eV": -2.0}}, "shares_within_0.3_eV_of_the_valence_band_top_percent": {"Cl 3p": 72, "Mn 3d": 25, "the rest": 3}, "shares_within_0.3_eV_of_the_conduction_band_bottom_percent": {"Cl 3p": 57, "Mn 3d": 39, "the rest": 4}, "shares_of_the_highest_filled_state_percent": {"Cl 3p": 73, "Mn 3d": 25, "the rest": 2}, "shares_of_the_lowest_empty_state_percent": {"Cl 3p": 52, "Mn 3d": 42, "the rest": 6}}, "structure": {"cell": {"a": 8.695, "c": 7.705}, "sites": [["Na", "8i", 0.2964, 0, 0.5935], ["Mn", "2a", 0, 0, 0], ["Cl", "4e", 0, 0, 0.297], ["Cl", "8g", 0.2007, 0.2007, 0], ["F", "2c", 0, 0.5, 0.25]], "relaxed_in": "r²SCAN+U+rVV10 (U = 1.7 eV on Mn)", "starting_structure": "a calculated one, made by putting other elements into a structure from the Materials Project or the Crystallography Open Database and relaxing it with the learned potential PET-OMat"}, "ground_state": {"method": "r²SCAN+U+rVV10", "program": "our DFT code", "energy_above_hull_meV_per_atom": 128, "magnetic_order": "antiferromagnetic"}, "notes_on_the_results": {"notes": ["The remaining notes are on the crystal's structure and ground state.", "The crystal's relaxation began in space group F-43m with 12 atoms in the primitive cell, and didn't keep that symmetry.", "The electrons with a U may settle in several states, and this is the lowest that a search found in this cell."]}, "run_times": {"this_property": ["Our DFT code, r²SCAN+U+rVV10 single point with density of states (24 atoms, 75 k-points, 320-point k-mesh for the density of states, spin-polarised): 3.9 min on 16 vCPUs (Intel Xeon)."]}}